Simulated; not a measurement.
{"material": "Pt₂Si on AlAs(001)", "family": "semiconductors under one contact", "design": {"semiconductor": "AlAs", "face": "(001)", "contact": "Pt2Si"}, "name": "Pt₂Si on AlAs(001)", "semiconductor": "AlAs", "semiconductor_face": "(001)", "contact": "Pt2Si", "contact_structure": "ThH₂ type", "contact_space_group": "I4/mmm", "spin": "none, so any magnetic order is left out", "terminating_element": null, "segregated_element": null, "method": "Periodic cells of alternating semiconductor and contact, each with two interfaces and its own orientation of the contact, which takes the strain. The learned potential PET-MAD chose each cell's endings and arrangement. Our DFT code then relaxed all but the semiconductor's middle in r²SCAN (PAW, 480 eV). A barrier joins r²SCAN's Fermi level to the bulk's HSE06 band edges through the electrostatic potential in that middle, with spin–orbit coupling in the valence edge. It and the interface energy are means of the cell's two interfaces. The interface energy is against the bulk semiconductor and the strained contact, whose strain energy is the learned potential's, at the chemical potentials given, and against the pure element for any added atoms. A relaxation has settled once its forces are under 0.12 eV/Å and the next step promises under 0.03 eV, or once they are under 0.35 eV/Å and two steps have gained under 0.03 eV.", "check_against_measurements": {"summary": "The calculated electron barriers were compared with 84 published values, for cleanly laid metals and a few silicides on 16 semiconductors, and their difference between two semiconductors under one contact was 0.42 eV off (root mean square), or 0.38 eV without two partly finished cases. Diamond, SiC, GaN and ZnO were then set aside, as their barriers had been 0.6 to 1.2 eV off in separate checks of changing the contact, and on the other eleven it was 0.30 eV off, against 0.58 eV for predicting none, with barriers that were 0.16 eV too low on average, and nearly 0.4 eV on ZnS, ZnTe and CdTe. The difference between two contacts on one III–V crystal was worse than predicting none, and so was that between two nitrides or other such compounds on Si or Ge. On Ge, counting a later comparison, six of the seven contacts that were calculated under 0.35 eV measure 0.49 to 0.60. The ordered alloys, InAs, GaSb, AlSb, AlP, BP, BAs, BeTe, CdSe, the polar faces of CdS, compound contacts on any of these but Si and Ge, hole barriers, interface energies and the effect of changing the face are unchecked.", "properties": {"electron barrier": {"bar": "missed, with an error in a change of 0.42 eV, against a bar of 0.40 and 1.50 for predicting no change, once two partly finished cases are counted", "least_change_taken_as_resolved": "0.45 eV"}}, "failed": {"a barrier's change between two contacts on one III–V crystal": "an error in a change of 0.22 eV, against a bar of 0.40 and 0.17 for predicting no change", "a barrier's change between two nitrides or other such compounds on Si or Ge": "an error in a change of 0.36 eV, against a bar of 0.40 and 0.26 for predicting no change"}}, "notes": ["arsenic's chemical potential is against its layers as r²SCAN relaxed them, which lie much further apart than in grey arsenic", "every interface is clean and at 0 K; the search lets the outer 3 to 4 Å of each crystal mix, which for a reactive metal can take up most or all of the contact, as that may be only 11 Å thick", "the search is short and can miss the lowest arrangement, and the barriers have no image lowering or band bending", "the k-mesh is shifted to leave out the zone's centre, so states at a band's very edge aren't sampled; a negative barrier means that the Fermi level lies in the band, and its size is rough", "VASP supplied the band edges' small steps from the k-mesh to the true extrema, and the spin–orbit shift"], "caution": "Some of these results are doubtful; see the notes after them.", "electron_barrier_eV": 1.23, "hole_barrier_eV": 0.76, "hse06_band_gap_eV": 1.99, "interface_energy_J_per_m2": 0.35, "values_are": "means over the cells", "cells_without_a_result": 0, "barrier_standard_error_eV": 0.09, "barrier_standard_error_is": "from these cells' scatter", "chemical_potentials_against_the_elements_eV": {"Al": -0.63, "As": -0.63, "Pt": -0.58, "Si": -1.16}, "cells": [{"contact_face": "(001)", "contact_strains_percent": [1.8, 1.8], "area_angstrom2": 64.4, "formula": "Al32As28Pt40Si16", "electron_barrier_eV": 1.35, "hole_barrier_eV": 0.65, "interface_energy_J_per_m2": 0.18, "k_mesh": [4, 4, 1], "largest_force_eV_per_angstrom": 0.048, "relaxation_settled": true, "thickest_mixed_layer_angstrom": 0.0, "contact_atoms": 56, "contact_atoms_over_3.6_angstrom_from_the_semiconductors": 40, "structure_from_the_learned_potential": {"lattice_angstrom": [[8.028, 0.0, 0.0], [0.0, 8.028, 0.0], [-4.018, 0.014, 34.897]], "species": ["Pt", "Pt", "Pt", "Pt", "Pt", "Pt", "Pt", "Pt", "Si", "Si", "Si", "Si", "Pt", "Pt", "Pt", "Pt", "Pt", "Pt", "Pt", "Pt", "Al", "Al", "Al", "Al", "As", "As", "As", "As", "Al", "Al", "Al", "Al", "As", "As", "As", "As", "Al", "Al", "Al", "Al", "As", "As", "As", "As", "Al", "Al", "Al", "Al", "As", "As", "As", "As", "Al", "Al", "Al", "Al", "As", "As", "As", "As", "Al", "Al", "Al", "Al", "As", "As", "As", "As", "Al", "Al", "Al", "Al", "As", "As", "As", "As", "Al", "Al", "Al", "Al", "Pt", "Pt", "Pt", "Pt", "Pt", "Pt", "Pt", "Pt", "Si", "Si", "Si", "Si", "Pt", "Pt", "Pt", "Pt", "Pt", "Pt", "Pt", "Pt", "Si", "Si", "Si", "Si", "Pt", "Pt", "Pt", "Pt", "Pt", "Pt", "Pt", "Pt", "Si", "Si", "Si", "Si"], "cartesian_positions_angstrom": [[4.012, 1.999, -14.569], [8.026, 6.013, -14.569], [8.026, 1.999, -14.569], [4.012, 6.013, -14.569], [2.005, 8.019, -14.562], [6.019, 8.019, -14.562], [2.005, 4.005, -14.562], [6.019, 4.005, -14.562], [8.027, 8.022, -13.031], [8.027, 4.008, -13.031], [4.013, 8.022, -13.031], [4.013, 4.008, -13.031], [4.011, 2.001, -11.654], [8.024, 6.014, -11.654], [4.011, 6.014, -11.654], [8.024, 2.001, -11.654], [2.005, 8.023, -11.643], [2.005, 4.01, -11.643], [6.019, 4.01, -11.643], [6.019, 8.023, -11.643], [2.006, 6.019, -10.065], [2.006, 2.005, -10.065], [6.02, 6.019, -10.065], [6.02, 2.005, -10.065], [6.019, 4.011, -8.523], [2.006, 4.011, -8.523], [2.006, 8.025, -8.523], [6.019, 8.025, -8.523], [4.013, 0.0, -7.105], [8.027, 8.028, -7.104], [4.013, 4.014, -7.105], [8.027, 4.014, -7.104], [4.014, 6.02, -5.682], [4.014, 2.007, -5.682], [8.028, 6.02, -5.682], [8.028, 2.007, -5.682], [6.021, 2.007, -4.257], [6.021, 6.021, -4.257], [2.007, 2.007, -4.257], [2.007, 6.021, -4.257], [6.021, 4.014, -2.838], [6.021, 0.0, -2.838], [2.007, 4.014, -2.838], [2.007, 0.0, -2.838], [0.0, 0.0, -1.419], [0.0, 4.014, -1.419], [4.014, 0.0, -1.419], [4.014, 4.014, -1.419], [0.0, 2.007, 0.0], [0.0, 6.021, 0.0], [4.014, 2.007, 0.0], [4.014, 6.021, 0.0], [2.007, 6.021, 1.419], [2.007, 2.007, 1.419], [6.021, 6.021, 1.419], [6.021, 2.007, 1.419], [2.007, 0.0, 2.838], [2.007, 4.014, 2.838], [6.021, 0.0, 2.838], [6.021, 4.014, 2.838], [4.014, 4.014, 4.257], [4.014, 0.0, 4.257], [8.028, 4.014, 4.257], [8.028, 0.0, 4.257], [4.014, 6.02, 5.682], [4.014, 2.006, 5.682], [8.028, 6.02, 5.682], [8.028, 2.006, 5.682], [2.007, 2.007, 7.103], [6.021, 2.007, 7.103], [6.021, 6.021, 7.103], [2.007, 6.021, 7.103], [6.021, 4.014, 8.521], [2.007, 4.014, 8.521], [6.021, 8.027, 8.521], [2.007, -0.0, 8.521], [4.013, 4.024, 10.065], [8.027, 4.024, 10.065], [4.013, 0.01, 10.065], [8.027, 0.01, 10.065], [2.006, 4.024, 11.644], [6.019, 4.024, 11.644], [6.019, 0.01, 11.644], [2.006, 0.01, 11.644], [4.011, 6.03, 11.653], [8.024, 6.03, 11.653], [4.011, 2.017, 11.653], [8.025, 2.017, 11.653], [6.017, 6.031, 13.031], [2.003, 2.017, 13.031], [2.003, 6.031, 13.031], [6.017, 2.017, 13.031], [6.014, 4.021, 14.558], [2.001, 0.007, 14.558], [2.001, 4.021, 14.558], [6.014, 0.007, 14.558], [8.022, 6.027, 14.568], [8.022, 2.014, 14.568], [4.008, 2.014, 14.568], [4.008, 6.027, 14.568], [4.009, 0.008, 15.988], [4.009, 4.021, 15.988], [8.023, 0.008, 15.988], [8.023, 4.021, 15.988], [4.008, 6.027, 17.446], [4.008, 2.013, 17.446], [8.022, 6.027, 17.446], [8.022, 2.013, 17.446], [6.016, 0.006, 17.448], [6.016, 4.02, 17.448], [2.002, 0.006, 17.448], [2.002, 4.02, 17.448], [2.002, 2.014, 18.908], [2.002, 6.028, 18.908], [6.016, 2.014, 18.908], [6.016, 6.028, 18.908]]}, "structure_relaxed_in_r2scan": {"lattice_angstrom": [[8.028, 0.0, 0.0], [0.0, 8.028, 0.0], [-4.018, 0.014, 34.896]], "species": ["Pt", "Pt", "Pt", "Pt", "Pt", "Pt", "Pt", "Pt", "Si", "Si", "Si", "Si", "Pt", "Pt", "Pt", "Pt", "Pt", "Pt", "Pt", "Pt", "Al", "Al", "Al", "Al", "As", "As", "As", "As", "Al", "Al", "Al", "Al", "As", "As", "As", "As", "Al", "Al", "Al", "Al", "As", "As", "As", "As", "Al", "Al", "Al", "Al", "As", "As", "As", "As", "Al", "Al", "Al", "Al", "As", "As", "As", "As", "Al", "Al", "Al", "Al", "As", "As", "As", "As", "Al", "Al", "Al", "Al", "As", "As", "As", "As", "Al", "Al", "Al", "Al", "Pt", "Pt", "Pt", "Pt", "Pt", "Pt", "Pt", "Pt", "Si", "Si", "Si", "Si", "Pt", "Pt", "Pt", "Pt", "Pt", "Pt", "Pt", "Pt", "Si", "Si", "Si", "Si", "Pt", "Pt", "Pt", "Pt", "Pt", "Pt", "Pt", "Pt", "Si", "Si", "Si", "Si"], "cartesian_positions_angstrom": [[4.014, 2.002, -14.587], [8.028, 6.016, -14.587], [8.028, 2.002, -14.587], [4.014, 6.016, -14.587], [2.007, 8.022, -14.563], [6.021, 8.022, -14.563], [2.007, 4.008, -14.563], [6.021, 4.008, -14.563], [8.027, 8.023, -13.025], [8.027, 4.009, -13.025], [4.013, 8.023, -13.025], [4.013, 4.009, -13.025], [4.013, 2.003, -11.642], [8.027, 6.017, -11.642], [4.013, 6.017, -11.642], [8.027, 2.003, -11.642], [2.006, 8.024, -11.657], [2.006, 4.01, -11.657], [6.02, 4.01, -11.657], [6.02, 8.024, -11.657], [2.006, 6.018, -10.044], [2.006, 2.004, -10.044], [6.02, 6.018, -10.044], [6.02, 2.004, -10.044], [6.02, 4.011, -8.523], [2.007, 4.011, -8.523], [2.007, 8.025, -8.523], [6.02, 8.025, -8.523], [4.014, -0.001, -7.107], [8.027, 8.027, -7.107], [4.014, 4.013, -7.107], [8.028, 4.013, -7.107], [4.014, 6.02, -5.685], [4.014, 2.006, -5.685], [8.027, 6.02, -5.685], [8.027, 2.006, -5.685], [6.021, 2.007, -4.257], [6.021, 6.021, -4.257], [2.007, 2.007, -4.257], [2.007, 6.021, -4.257], [6.021, 4.014, -2.838], [6.021, 0.0, -2.838], [2.007, 4.014, -2.838], [2.007, 0.0, -2.838], [0.0, 0.0, -1.419], [0.0, 4.014, -1.419], [4.014, 0.0, -1.419], [4.014, 4.014, -1.419], [0.0, 2.007, 0.0], [0.0, 6.021, 0.0], [4.014, 2.007, 0.0], [4.014, 6.021, 0.0], [2.007, 6.021, 1.419], [2.007, 2.007, 1.419], [6.021, 6.021, 1.419], [6.021, 2.007, 1.419], [2.007, 0.0, 2.838], [2.007, 4.014, 2.838], [6.021, 0.0, 2.838], [6.021, 4.014, 2.838], [4.014, 4.014, 4.257], [4.014, 0.0, 4.257], [8.028, 4.014, 4.257], [8.028, 0.0, 4.257], [4.014, 6.021, 5.684], [4.014, 2.007, 5.684], [8.028, 6.021, 5.684], [8.028, 2.007, 5.684], [2.007, 2.008, 7.106], [6.02, 2.008, 7.106], [6.02, 6.022, 7.106], [2.007, 6.022, 7.106], [6.019, 4.015, 8.521], [2.006, 4.015, 8.521], [6.019, 8.029, 8.521], [2.006, 0.001, 8.521], [4.012, 4.02, 10.041], [8.026, 4.02, 10.041], [4.012, 0.007, 10.041], [8.026, 0.007, 10.041], [2.005, 4.021, 11.654], [6.018, 4.021, 11.654], [6.018, 0.008, 11.654], [2.005, 0.008, 11.654], [4.012, 6.028, 11.64], [8.025, 6.028, 11.64], [4.012, 2.014, 11.64], [8.025, 2.014, 11.64], [6.018, 6.028, 13.022], [2.004, 2.015, 13.022], [2.004, 6.028, 13.022], [6.018, 2.015, 13.022], [6.017, 4.022, 14.56], [2.003, 0.008, 14.56], [2.003, 4.022, 14.56], [6.017, 0.008, 14.56], [8.024, 6.029, 14.583], [8.024, 2.015, 14.583], [4.01, 2.015, 14.583], [4.01, 6.029, 14.583], [4.01, 0.008, 15.981], [4.01, 4.022, 15.981], [8.023, 0.008, 15.981], [8.023, 4.022, 15.981], [4.009, 6.028, 17.446], [4.009, 2.015, 17.446], [8.023, 6.028, 17.446], [8.023, 2.015, 17.446], [6.016, 0.008, 17.446], [6.016, 4.022, 17.446], [2.002, 0.008, 17.446], [2.002, 4.022, 17.446], [2.002, 2.015, 18.912], [2.002, 6.029, 18.912], [6.016, 2.015, 18.912], [6.016, 6.029, 18.912]]}}, {"contact_face": "(110)", "contact_strains_percent": [1.8, -4.8], "area_angstrom2": 64.4, "formula": "Al32As28Pt40Si16", "electron_barrier_eV": 1.35, "hole_barrier_eV": 0.65, "interface_energy_J_per_m2": 0.18, "k_mesh": [4, 4, 1], "largest_force_eV_per_angstrom": 0.047, "relaxation_settled": true, "thickest_mixed_layer_angstrom": 0.0, "contact_atoms": 56, "contact_atoms_over_3.6_angstrom_from_the_semiconductors": 40, "structure_from_the_learned_potential": {"lattice_angstrom": [[8.028, 0.0, 0.0], [0.0, 8.028, 0.0], [-4.018, 0.014, 34.897]], "species": ["Pt", "Pt", "Pt", "Pt", "Pt", "Pt", "Pt", "Pt", "Si", "Si", "Si", "Si", "Pt", "Pt", "Pt", "Pt", "Pt", "Pt", "Pt", "Pt", "Al", "Al", "Al", "Al", "As", "As", "As", "As", "Al", "Al", "Al", "Al", "As", "As", "As", "As", "Al", "Al", "Al", "Al", "As", "As", "As", "As", "Al", "Al", "Al", "Al", "As", "As", "As", "As", "Al", "Al", "Al", "Al", "As", "As", "As", "As", "Al", "Al", "Al", "Al", "As", "As", "As", "As", "Al", "Al", "Al", "Al", "As", "As", "As", "As", "Al", "Al", "Al", "Al", "Pt", "Pt", "Pt", "Pt", "Pt", "Pt", "Pt", "Pt", "Si", "Si", "Si", "Si", "Pt", "Pt", "Pt", "Pt", "Pt", "Pt", "Pt", "Pt", "Si", "Si", "Si", "Si", "Pt", "Pt", "Pt", "Pt", "Pt", "Pt", "Pt", "Pt", "Si", "Si", "Si", "Si"], "cartesian_positions_angstrom": [[8.026, 1.999, -14.569], [8.026, 6.013, -14.569], [4.012, 6.013, -14.569], [4.012, 1.999, -14.569], [6.018, 8.019, -14.562], [2.005, 8.019, -14.562], [2.005, 4.005, -14.562], [6.018, 4.005, -14.562], [8.027, 4.008, -13.031], [8.027, 8.022, -13.031], [4.013, 8.022, -13.032], [4.013, 4.008, -13.031], [8.024, 6.014, -11.654], [4.011, 2.001, -11.654], [8.024, 2.001, -11.654], [4.011, 6.014, -11.654], [2.005, 8.023, -11.643], [6.019, 4.01, -11.643], [6.019, 8.023, -11.643], [2.005, 4.01, -11.643], [6.02, 6.019, -10.065], [2.006, 2.005, -10.065], [2.006, 6.019, -10.065], [6.02, 2.005, -10.065], [2.006, 4.011, -8.523], [2.006, 8.025, -8.523], [6.019, 4.011, -8.523], [6.019, 8.025, -8.523], [-0.001, 4.014, -7.105], [4.013, 4.014, -7.105], [4.013, 0.0, -7.105], [8.027, 0.0, -7.105], [4.014, 6.021, -5.682], [4.014, 2.007, -5.682], [8.028, 6.02, -5.682], [8.028, 2.007, -5.682], [6.021, 2.007, -4.257], [6.021, 6.021, -4.257], [2.007, 2.007, -4.257], [2.007, 6.021, -4.257], [6.021, 4.014, -2.838], [6.021, 0.0, -2.838], [2.007, 4.014, -2.838], [2.007, 0.0, -2.838], [0.0, 0.0, -1.419], [0.0, 4.014, -1.419], [4.014, 0.0, -1.419], [4.014, 4.014, -1.419], [0.0, 2.007, 0.0], [0.0, 6.021, 0.0], [4.014, 2.007, 0.0], [4.014, 6.021, 0.0], [2.007, 6.021, 1.419], [2.007, 2.007, 1.419], [6.021, 6.021, 1.419], [6.021, 2.007, 1.419], [2.007, 0.0, 2.838], [2.007, 4.014, 2.838], [6.021, 0.0, 2.838], [6.021, 4.014, 2.838], [4.014, 4.014, 4.257], [4.014, 0.0, 4.257], [8.028, 4.014, 4.257], [8.028, 0.0, 4.257], [4.014, 6.02, 5.682], [4.014, 2.006, 5.682], [8.028, 6.02, 5.682], [8.028, 2.006, 5.682], [2.007, 2.007, 7.103], [6.021, 2.007, 7.103], [2.007, 6.021, 7.103], [6.021, 6.021, 7.103], [6.021, 4.014, 8.521], [6.021, -0.0, 8.521], [2.007, 4.014, 8.521], [2.007, -0.0, 8.521], [4.013, 4.024, 10.065], [8.027, 4.024, 10.065], [4.013, 0.01, 10.065], [8.027, 0.01, 10.065], [6.019, 4.024, 11.644], [2.006, 4.024, 11.644], [6.019, 0.01, 11.644], [2.006, 0.01, 11.644], [8.025, 2.017, 11.653], [8.024, 6.03, 11.653], [4.011, 6.03, 11.653], [4.011, 2.017, 11.653], [6.017, 2.017, 13.031], [6.017, 6.031, 13.031], [2.003, 6.031, 13.031], [2.003, 2.017, 13.031], [6.014, 0.007, 14.558], [2.001, 4.021, 14.558], [2.001, 0.007, 14.558], [6.014, 4.021, 14.558], [8.022, 2.014, 14.568], [8.022, 6.027, 14.568], [4.008, 2.014, 14.568], [4.008, 6.027, 14.568], [4.009, 0.008, 15.988], [4.009, 4.021, 15.988], [8.023, 0.008, 15.988], [8.023, 4.021, 15.988], [4.008, 2.013, 17.446], [4.008, 6.027, 17.446], [8.022, 2.013, 17.446], [8.022, 6.027, 17.446], [6.016, 0.006, 17.448], [6.016, 4.02, 17.448], [2.002, 0.006, 17.448], [2.002, 4.02, 17.448], [2.002, 2.014, 18.908], [2.002, 6.028, 18.908], [6.016, 2.014, 18.908], [6.016, 6.028, 18.908]]}, "structure_relaxed_in_r2scan": {"lattice_angstrom": [[8.028, 0.0, 0.0], [0.0, 8.028, 0.0], [-4.018, 0.014, 34.896]], "species": ["Pt", "Pt", "Pt", "Pt", "Pt", "Pt", "Pt", "Pt", "Si", "Si", "Si", "Si", "Pt", "Pt", "Pt", "Pt", "Pt", "Pt", "Pt", "Pt", "Al", "Al", "Al", "Al", "As", "As", "As", "As", "Al", "Al", "Al", "Al", "As", "As", "As", "As", "Al", "Al", "Al", "Al", "As", "As", "As", "As", "Al", "Al", "Al", "Al", "As", "As", "As", "As", "Al", "Al", "Al", "Al", "As", "As", "As", "As", "Al", "Al", "Al", "Al", "As", "As", "As", "As", "Al", "Al", "Al", "Al", "As", "As", "As", "As", "Al", "Al", "Al", "Al", "Pt", "Pt", "Pt", "Pt", "Pt", "Pt", "Pt", "Pt", "Si", "Si", "Si", "Si", "Pt", "Pt", "Pt", "Pt", "Pt", "Pt", "Pt", "Pt", "Si", "Si", "Si", "Si", "Pt", "Pt", "Pt", "Pt", "Pt", "Pt", "Pt", "Pt", "Si", "Si", "Si", "Si"], "cartesian_positions_angstrom": [[8.028, 2.002, -14.587], [8.028, 6.016, -14.587], [4.014, 6.016, -14.587], [4.014, 2.002, -14.587], [6.021, 8.022, -14.563], [2.007, 8.022, -14.563], [2.007, 4.008, -14.563], [6.021, 4.008, -14.563], [8.027, 4.009, -13.025], [8.027, 8.023, -13.025], [4.013, 8.023, -13.025], [4.013, 4.009, -13.025], [8.027, 6.017, -11.642], [4.013, 2.003, -11.642], [8.027, 2.003, -11.642], [4.013, 6.017, -11.642], [2.006, 8.024, -11.657], [6.02, 4.01, -11.657], [6.02, 8.024, -11.657], [2.006, 4.01, -11.657], [6.02, 6.018, -10.044], [2.006, 2.004, -10.044], [2.006, 6.018, -10.044], [6.02, 2.004, -10.044], [2.007, 4.011, -8.523], [2.007, 8.025, -8.523], [6.02, 4.011, -8.523], [6.02, 8.025, -8.523], [-0.0, 4.013, -7.107], [4.014, 4.013, -7.107], [4.014, -0.001, -7.107], [8.028, -0.001, -7.107], [4.014, 6.02, -5.685], [4.014, 2.006, -5.685], [8.027, 6.02, -5.685], [8.027, 2.006, -5.685], [6.021, 2.007, -4.257], [6.021, 6.021, -4.257], [2.007, 2.007, -4.257], [2.007, 6.021, -4.257], [6.021, 4.014, -2.838], [6.021, 0.0, -2.838], [2.007, 4.014, -2.838], [2.007, 0.0, -2.838], [0.0, 0.0, -1.419], [0.0, 4.014, -1.419], [4.014, 0.0, -1.419], [4.014, 4.014, -1.419], [0.0, 2.007, 0.0], [0.0, 6.021, 0.0], [4.014, 2.007, 0.0], [4.014, 6.021, 0.0], [2.007, 6.021, 1.419], [2.007, 2.007, 1.419], [6.021, 6.021, 1.419], [6.021, 2.007, 1.419], [2.007, 0.0, 2.838], [2.007, 4.014, 2.838], [6.021, 0.0, 2.838], [6.021, 4.014, 2.838], [4.014, 4.014, 4.257], [4.014, 0.0, 4.257], [8.028, 4.014, 4.257], [8.028, 0.0, 4.257], [4.014, 6.021, 5.684], [4.014, 2.007, 5.684], [8.028, 6.021, 5.684], [8.028, 2.007, 5.684], [2.007, 2.008, 7.106], [6.02, 2.008, 7.106], [2.007, 6.022, 7.106], [6.02, 6.022, 7.106], [6.019, 4.015, 8.521], [6.019, 0.001, 8.521], [2.006, 4.015, 8.521], [2.006, 0.001, 8.521], [4.012, 4.02, 10.041], [8.026, 4.02, 10.041], [4.012, 0.007, 10.041], [8.026, 0.007, 10.041], [6.018, 4.021, 11.654], [2.005, 4.021, 11.654], [6.018, 0.008, 11.654], [2.005, 0.008, 11.654], [8.025, 2.014, 11.64], [8.025, 6.028, 11.64], [4.012, 6.028, 11.64], [4.012, 2.014, 11.64], [6.018, 2.015, 13.022], [6.018, 6.028, 13.022], [2.004, 6.028, 13.022], [2.004, 2.015, 13.022], [6.017, 0.008, 14.56], [2.003, 4.022, 14.56], [2.003, 0.008, 14.56], [6.017, 4.022, 14.56], [8.024, 2.015, 14.583], [8.024, 6.029, 14.583], [4.01, 2.015, 14.583], [4.01, 6.029, 14.583], [4.01, 0.008, 15.981], [4.01, 4.022, 15.981], [8.023, 0.008, 15.981], [8.023, 4.022, 15.981], [4.009, 2.015, 17.446], [4.009, 6.028, 17.446], [8.023, 2.015, 17.446], [8.023, 6.028, 17.446], [6.016, 0.008, 17.446], [6.016, 4.022, 17.446], [2.002, 0.008, 17.446], [2.002, 4.022, 17.446], [2.002, 2.015, 18.912], [2.002, 6.029, 18.912], [6.016, 2.015, 18.912], [6.016, 6.029, 18.912]]}}, {"contact_face": "(001)", "contact_strains_percent": [1.8, 1.8], "area_angstrom2": 80.6, "formula": "Al47As41Pt50Si20", "electron_barrier_eV": 1.25, "hole_barrier_eV": 0.75, "interface_energy_J_per_m2": 0.5, "rough_electron_barriers_at_the_semiconductors_upper_and_lower_faces_from_the_field_in_its_middle_eV": [1.17, 1.33], "k_mesh": [4, 4, 1], "largest_force_eV_per_angstrom": 0.058, "relaxation_settled": true, "thickest_mixed_layer_angstrom": 0.0, "contact_atoms": 70, "contact_atoms_over_3.6_angstrom_from_the_semiconductors": 47, "structure_from_the_learned_potential": {"lattice_angstrom": [[4.014, 8.028, 0.0], [-8.028, 4.014, 0.0], [1.036, -0.409, 38.5]], "species": ["Pt", "Pt", "Pt", "Pt", "Pt", "Pt", "Pt", "Pt", "Pt", "Pt", "Si", "Si", "Si", "Si", "Si", "Pt", "Pt", "Pt", "Pt", "Pt", "Pt", "Pt", "Pt", "Pt", "Pt", "Al", "Al", "Al", "Al", "Al", "Al", "As", "As", "As", "As", "As", "Al", "Al", "Al", "Al", "Al", "As", "As", "As", "As", "As", "Al", "Al", "Al", "Al", "Al", "As", "As", "As", "As", "As", "Al", "Al", "Al", "Al", "Al", "As", "As", "As", "As", "As", "Al", "Al", "Al", "Al", "Al", "As", "As", "As", "As", "As", "Al", "Al", "Al", "Al", "Al", "As", "As", "As", "As", "As", "Al", "Al", "Al", "Al", "Al", "As", "As", "As", "As", "As", "Al", "Al", "Al", "Al", "Al", "As", "As", "As", "As", "As", "Al", "Al", "Al", "Al", "As", "Al", "Al", "Pt", "Pt", "Pt", "Pt", "Pt", "Pt", "Pt", "Pt", "Pt", "Pt", "Si", "Si", "Si", "Si", "Si", "Pt", "Pt", "Pt", "Pt", "Pt", "Pt", "Pt", "Pt", "Pt", "Pt", "Si", "Si", "Si", "Si", "Si", "Pt", "Pt", "Pt", "Pt", "Pt", "Pt", "Pt", "Pt", "Pt", "Pt", "Si", "Si", "Si", "Si", "Si"], "cartesian_positions_angstrom": [[-1.609, 2.789, -14.914], [1.616, 5.192, -14.914], [-1.192, 5.602, -14.897], [1.202, 2.377, -14.9], [2.008, 8.003, -14.883], [-4.009, 5.998, -14.878], [-0.803, 8.419, -14.824], [-3.209, 11.6, -14.838], [-3.596, 8.811, -14.813], [-4.426, 3.184, -14.818], [0.404, 6.861, -13.357], [-0.396, 1.121, -13.366], [-2.82, 4.388, -13.365], [-5.194, 7.611, -13.364], [-2.005, 10.009, -13.293], [-1.55, 2.792, -12.058], [1.562, 5.188, -12.056], [1.173, 2.379, -12.025], [-1.163, 5.602, -12.013], [-4.007, 5.999, -11.979], [2.011, 8.004, -11.915], [-0.755, 8.462, -11.807], [-3.252, 11.557, -11.82], [-4.385, 3.151, -11.79], [-3.636, 8.843, -11.772], [-5.632, 4.994, -10.455], [-2.387, 6.992, -10.437], [0.013, 3.984, -10.41], [-2.783, 1.803, -10.205], [2.777, 6.191, -10.196], [-2.006, 10.023, -9.999], [1.984, 4.074, -8.692], [-1.993, 3.953, -8.712], [2.008, 8.022, -8.605], [-2.065, 8.109, -8.356], [-5.962, 3.915, -8.358], [-0.006, 4.019, -7.184], [-0.039, 0.082, -7.095], [-3.876, 3.99, -7.088], [0.04, 7.943, -7.094], [-4.152, 8.041, -7.085], [0.032, 9.992, -5.689], [-4.013, 6.015, -5.687], [-4.045, 10.072, -5.691], [0.01, 2.056, -5.675], [-0.011, 5.973, -5.67], [2.007, 6.021, -4.257], [-2.007, 2.007, -4.257], [-2.007, 6.021, -4.257], [-2.007, 10.034, -4.257], [-6.021, 6.021, -4.257], [2.007, 8.028, -2.838], [-2.007, 4.014, -2.838], [-2.007, 8.028, -2.838], [-6.021, 4.014, -2.838], [2.007, 4.014, -2.838], [-4.014, 8.028, -1.419], [4.014, 8.028, -1.419], [0.0, 4.014, -1.419], [0.0, 8.028, -1.419], [-4.014, 4.014, -1.419], [-4.014, 10.034, 0.0], [0.0, 2.007, 0.0], [0.0, 6.021, 0.0], [-4.014, 2.007, 0.0], [-4.014, 6.021, 0.0], [-2.007, 6.021, 1.419], [-2.007, 10.034, 1.419], [-6.021, 6.021, 1.419], [2.007, 6.021, 1.419], [-2.007, 2.007, 1.419], [-2.007, 8.028, 2.838], [-6.021, 4.014, 2.838], [2.007, 4.014, 2.838], [2.007, 8.028, 2.838], [-2.007, 4.014, 2.838], [0.0, 4.014, 4.257], [0.0, 8.028, 4.257], [-4.014, 4.014, 4.257], [-4.014, 8.028, 4.257], [0.0, 0.0, 4.257], [-0.021, 6.009, 5.672], [-3.995, 2.02, 5.668], [-4.018, 6.013, 5.691], [-4.014, 10.034, 5.686], [0.012, 2.011, 5.684], [-1.981, 10.074, 7.082], [1.98, 5.98, 7.085], [-1.996, 2.04, 7.099], [-2.013, 6.001, 7.119], [-6.019, 6.013, 7.125], [2.008, 8.018, 8.43], [-2.013, 8.056, 8.452], [1.967, 3.991, 8.564], [-5.976, 4.021, 8.576], [-2.001, 4.011, 8.613], [0.006, 8.052, 9.822], [-4.048, 11.944, 9.872], [-3.999, 8.109, 9.892], [-0.002, 3.943, 10.08], [-3.993, 4.049, 10.085], [0.11, 6.099, 11.309], [-0.066, 9.959, 11.365], [-3.751, 6.201, 11.36], [-4.142, 10.037, 11.386], [-0.187, 1.786, 11.39], [-2.097, 9.932, 12.777], [-1.642, 6.646, 12.941], [-2.24, 1.376, 12.983], [1.836, 6.208, 13.074], [-1.805, 3.987, 13.443], [-7.265, 4.949, 13.467], [-4.406, 7.087, 13.495], [-2.509, 8.358, 14.674], [0.285, 7.972, 14.676], [3.016, 7.657, 14.772], [-0.134, 5.215, 14.887], [-6.185, 3.18, 14.877], [-5.402, 8.815, 14.944], [-3.394, 2.752, 14.96], [-0.601, 2.432, 15.028], [-2.954, 5.566, 15.025], [-5.813, 5.986, 15.121], [-3.766, 10.015, 16.264], [-1.291, 6.837, 16.33], [-2.225, 1.129, 16.352], [-4.584, 4.351, 16.419], [1.029, 3.631, 16.425], [-2.562, 8.397, 17.744], [3.037, 7.592, 17.792], [-6.213, 3.168, 17.825], [0.236, 7.997, 17.841], [-5.355, 8.813, 17.849], [-0.159, 5.208, 17.864], [-2.966, 5.593, 17.868], [-3.393, 2.761, 17.875], [-0.581, 2.375, 17.878], [-5.786, 5.99, 17.927], [1.454, 6.407, 19.283], [-0.991, 9.588, 19.277], [-7.402, 4.772, 19.288], [-1.777, 3.988, 19.296], [-4.155, 7.209, 19.281], [0.235, 8.0, 20.754], [-6.192, 3.17, 20.733], [-0.575, 2.377, 20.731], [-2.972, 5.59, 20.745], [-5.372, 8.801, 20.722], [-0.159, 5.196, 20.735], [-2.567, 8.394, 20.735], [3.042, 7.597, 20.731], [-3.389, 2.777, 20.753], [-5.784, 5.982, 20.747], [-3.764, 9.998, 22.202], [-2.186, 1.179, 22.207], [-4.584, 4.372, 22.207], [1.042, 3.584, 22.182], [-1.366, 6.807, 22.211]]}, "structure_relaxed_in_r2scan": {"lattice_angstrom": [[4.014, 8.028, 0.0], [-8.028, 4.014, 0.0], [1.023, -0.4, 38.533]], "species": ["Pt", "Pt", "Pt", "Pt", "Pt", "Pt", "Pt", "Pt", "Pt", "Pt", "Si", "Si", "Si", "Si", "Si", "Pt", "Pt", "Pt", "Pt", "Pt", "Pt", "Pt", "Pt", "Pt", "Pt", "Al", "Al", "Al", "Al", "Al", "Al", "As", "As", "As", "As", "As", "Al", "Al", "Al", "Al", "Al", "As", "As", "As", "As", "As", "Al", "Al", "Al", "Al", "Al", "As", "As", "As", "As", "As", "Al", "Al", "Al", "Al", "Al", "As", "As", "As", "As", "As", "Al", "Al", "Al", "Al", "Al", "As", "As", "As", "As", "As", "Al", "Al", "Al", "Al", "Al", "As", "As", "As", "As", "As", "Al", "Al", "Al", "Al", "Al", "As", "As", "As", "As", "As", "Al", "Al", "Al", "Al", "Al", "As", "As", "As", "As", "As", "Al", "Al", "Al", "Al", "As", "Al", "Al", "Pt", "Pt", "Pt", "Pt", "Pt", "Pt", "Pt", "Pt", "Pt", "Pt", "Si", "Si", "Si", "Si", "Si", "Pt", "Pt", "Pt", "Pt", "Pt", "Pt", "Pt", "Pt", "Pt", "Pt", "Si", "Si", "Si", "Si", "Si", "Pt", "Pt", "Pt", "Pt", "Pt", "Pt", "Pt", "Pt", "Pt", "Pt", "Si", "Si", "Si", "Si", "Si"], "cartesian_positions_angstrom": [[-1.599, 2.777, -14.937], [1.618, 5.194, -14.94], [-1.198, 5.594, -14.917], [1.217, 2.378, -14.916], [2.013, 7.998, -14.913], [-4.004, 5.994, -14.896], [-0.797, 8.414, -14.852], [-3.206, 11.596, -14.866], [-3.594, 8.808, -14.832], [-4.42, 3.178, -14.825], [0.424, 6.866, -13.367], [-0.407, 1.105, -13.374], [-2.814, 4.377, -13.38], [-5.191, 7.608, -13.375], [-2.004, 10.003, -13.276], [-1.549, 2.779, -12.08], [1.574, 5.195, -12.078], [1.187, 2.374, -12.04], [-1.165, 5.595, -12.036], [-4.004, 5.993, -11.996], [2.008, 8.006, -11.895], [-0.782, 8.434, -11.858], [-3.238, 11.563, -11.859], [-4.359, 3.118, -11.788], [-3.653, 8.851, -11.771], [-5.629, 4.974, -10.465], [-2.376, 6.974, -10.438], [0.01, 3.982, -10.43], [-2.627, 1.929, -10.091], [2.653, 6.128, -10.116], [-1.995, 10.022, -10.008], [1.944, 4.074, -8.644], [-1.966, 3.999, -8.642], [2.005, 8.033, -8.595], [-2.061, 8.111, -8.373], [-5.967, 3.913, -8.368], [-0.012, 4.025, -7.122], [-0.041, 0.071, -7.093], [-3.886, 3.998, -7.081], [0.042, 7.96, -7.09], [-4.148, 8.035, -7.091], [0.027, 10.001, -5.686], [-4.016, 6.02, -5.683], [-4.043, 10.064, -5.693], [0.012, 2.042, -5.664], [-0.013, 5.995, -5.656], [2.007, 6.021, -4.257], [-2.007, 2.007, -4.257], [-2.007, 6.021, -4.257], [-2.007, 10.034, -4.257], [-6.021, 6.021, -4.257], [2.007, 8.028, -2.838], [-2.007, 4.014, -2.838], [-2.007, 8.028, -2.838], [-6.021, 4.014, -2.838], [2.007, 4.014, -2.838], [-4.014, 8.028, -1.419], [4.014, 8.028, -1.419], [0.0, 4.014, -1.419], [0.0, 8.028, -1.419], [-4.014, 4.014, -1.419], [-4.014, 10.034, 0.0], [0.0, 2.007, 0.0], [0.0, 6.021, 0.0], [-4.014, 2.007, 0.0], [-4.014, 6.021, 0.0], [-2.007, 6.021, 1.419], [-2.007, 10.034, 1.419], [-6.021, 6.021, 1.419], [2.007, 6.021, 1.419], [-2.007, 2.007, 1.419], [-2.007, 8.028, 2.838], [-6.021, 4.014, 2.838], [2.007, 4.014, 2.838], [2.007, 8.028, 2.838], [-2.007, 4.014, 2.838], [0.0, 4.014, 4.257], [0.0, 8.028, 4.257], [-4.014, 4.014, 4.257], [-4.014, 8.028, 4.257], [0.0, 0.0, 4.257], [-0.016, 6.009, 5.672], [-3.989, 2.019, 5.67], [-4.016, 6.014, 5.692], [-4.009, 10.034, 5.688], [0.017, 2.011, 5.686], [-1.973, 10.07, 7.082], [1.985, 5.98, 7.082], [-1.988, 2.033, 7.102], [-2.008, 5.998, 7.113], [-6.014, 6.012, 7.128], [2.019, 8.011, 8.434], [-2.0, 8.05, 8.448], [1.973, 3.995, 8.566], [-5.965, 4.018, 8.576], [-1.989, 4.01, 8.609], [0.016, 8.047, 9.825], [-4.033, 11.952, 9.874], [-3.984, 8.095, 9.882], [0.004, 3.956, 10.077], [-3.976, 4.033, 10.073], [0.135, 6.111, 11.342], [-0.047, 9.946, 11.376], [-3.744, 6.187, 11.35], [-4.088, 10.027, 11.38], [-0.186, 1.8, 11.382], [-2.049, 9.908, 12.791], [-1.655, 6.671, 12.93], [-2.234, 1.326, 12.988], [1.94, 6.18, 13.004], [-1.805, 3.983, 13.366], [-7.284, 4.942, 13.448], [-4.43, 7.095, 13.457], [-2.552, 8.359, 14.704], [0.245, 8.001, 14.781], [2.992, 7.652, 14.761], [-0.19, 5.217, 14.896], [-6.188, 3.181, 14.881], [-5.425, 8.816, 14.933], [-3.37, 2.78, 14.948], [-0.607, 2.432, 15.016], [-2.972, 5.57, 15.003], [-5.814, 5.986, 15.096], [-3.783, 10.015, 16.234], [-1.322, 6.823, 16.307], [-2.227, 1.15, 16.324], [-4.593, 4.344, 16.392], [1.009, 3.64, 16.394], [-2.583, 8.406, 17.741], [3.036, 7.587, 17.75], [-6.212, 3.174, 17.824], [0.223, 8.006, 17.821], [-5.377, 8.806, 17.839], [-0.176, 5.214, 17.859], [-2.986, 5.597, 17.866], [-3.398, 2.77, 17.874], [-0.585, 2.379, 17.866], [-5.797, 5.992, 17.911], [1.443, 6.408, 19.273], [-0.995, 9.595, 19.28], [-7.422, 4.776, 19.284], [-1.784, 3.988, 19.304], [-4.166, 7.209, 19.291], [0.228, 8.006, 20.739], [-6.202, 3.183, 20.731], [-0.581, 2.38, 20.732], [-2.979, 5.594, 20.755], [-5.384, 8.802, 20.718], [-0.17, 5.198, 20.736], [-2.572, 8.403, 20.724], [3.03, 7.597, 20.691], [-3.392, 2.78, 20.772], [-5.791, 5.988, 20.747], [-3.778, 10.008, 22.202], [-2.189, 1.174, 22.214], [-4.594, 4.374, 22.229], [1.033, 3.588, 22.193], [-1.369, 6.815, 22.225]]}}, {"contact_face": "(110)", "contact_strains_percent": [1.8, -4.8], "area_angstrom2": 80.6, "formula": "Al49As40Pt50Si20", "electron_barrier_eV": 0.98, "hole_barrier_eV": 1.01, "interface_energy_J_per_m2": 0.54, "rough_electron_barriers_at_the_semiconductors_upper_and_lower_faces_from_the_field_in_its_middle_eV": [0.85, 1.1], "depth_of_the_deepest_atom_whose_bonding_differs_from_the_bulks_angstrom": 4.1, "k_mesh": [4, 4, 1], "largest_force_eV_per_angstrom": 0.11, "relaxation_settled": true, "thickest_mixed_layer_angstrom": 2.2, "contact_atoms": 70, "contact_atoms_over_3.6_angstrom_from_the_semiconductors": 43, "structure_from_the_learned_potential": {"lattice_angstrom": [[4.014, 8.028, 0.0], [-8.028, 4.014, 0.0], [-2.915, 3.389, 38.521]], "species": ["Pt", "Pt", "Pt", "Pt", "Pt", "Pt", "Pt", "Pt", "Pt", "Pt", "Si", "Si", "Si", "Si", "Si", "Pt", "Pt", "Pt", "Pt", "Pt", "Pt", "Pt", "Pt", "Pt", "Pt", "Al", "Al", "Al", "Al", "Al", "Al", "Al", "As", "As", "As", "As", "As", "Al", "Al", "Al", "Al", "Al", "As", "As", "As", "As", "As", "Al", "Al", "Al", "Al", "Al", "As", "As", "As", "As", "As", "Al", "Al", "Al", "Al", "Al", "As", "As", "As", "As", "As", "Al", "Al", "Al", "Al", "Al", "As", "As", "As", "As", "As", "Al", "Al", "Al", "Al", "Al", "As", "As", "As", "As", "As", "Al", "Al", "Al", "Al", "Al", "As", "As", "As", "As", "As", "Al", "Al", "Al", "Al", "Al", "As", "As", "As", "As", "As", "Al", "Pt", "Al", "Al", "Al", "Al", "Al", "Pt", "Pt", "Pt", "Pt", "Pt", "Pt", "Pt", "Pt", "Pt", "Al", "Si", "Si", "Si", "Si", "Si", "Pt", "Pt", "Pt", "Pt", "Pt", "Pt", "Pt", "Pt", "Pt", "Pt", "Si", "Si", "Si", "Si", "Si", "Pt", "Pt", "Pt", "Pt", "Pt", "Pt", "Pt", "Pt", "Pt", "Pt", "Si", "Si", "Si", "Si", "Si"], "cartesian_positions_angstrom": [[-0.035, 3.678, -17.951], [0.365, 6.49, -17.939], [-0.442, 0.856, -17.933], [-4.846, 10.079, -17.882], [0.753, 9.303, -17.862], [-2.459, 6.919, -17.839], [-5.252, 7.29, -17.841], [-2.85, 4.088, -17.826], [-5.656, 4.459, -17.821], [-2.058, 9.695, -17.794], [1.989, 7.656, -16.436], [-1.265, 5.354, -16.414], [-6.825, 6.072, -16.406], [-4.474, 2.841, -16.351], [-3.673, 8.52, -16.331], [-0.017, 3.722, -15.151], [-0.443, 0.835, -15.091], [0.354, 6.576, -15.064], [0.812, 9.31, -14.903], [-2.786, 4.062, -14.898], [-5.297, 7.36, -14.827], [-2.398, 6.966, -14.823], [-4.867, 10.113, -14.818], [-5.744, 4.422, -14.8], [-2.065, 9.67, -14.647], [-4.044, 5.641, -13.515], [-1.319, 2.508, -13.488], [1.241, 4.935, -13.448], [-4.373, 2.904, -13.289], [-0.492, 7.982, -13.135], [-3.569, 11.752, -13.096], [-3.742, 8.345, -12.976], [0.101, 6.047, -11.51], [-0.084, 1.798, -11.478], [-3.937, 10.111, -11.299], [-3.975, 6.304, -11.266], [-0.076, 9.797, -11.242], [-6.096, 6.114, -10.033], [-1.909, 5.957, -10.008], [2.007, 6.116, -9.966], [-1.986, 1.883, -9.95], [-2.015, 10.021, -9.814], [-1.999, 3.96, -8.585], [1.977, 4.068, -8.565], [-6.028, 4.092, -8.551], [-1.981, 7.955, -8.5], [2.003, 8.011, -8.435], [-4.008, 4.035, -7.136], [-4.028, 8.004, -7.126], [-0.011, 4.017, -7.12], [-8.003, 4.021, -7.077], [-0.013, 8.022, -7.048], [-0.003, 10.058, -5.685], [-4.016, 6.017, -5.684], [-4.006, 10.018, -5.691], [0.003, 2.02, -5.676], [-0.006, 6.002, -5.665], [2.007, 6.021, -4.257], [-2.007, 2.007, -4.257], [-2.007, 6.021, -4.257], [-2.007, 10.034, -4.257], [-6.021, 6.021, -4.257], [2.007, 8.028, -2.838], [-2.007, 4.014, -2.838], [-2.007, 8.028, -2.838], [-6.021, 4.014, -2.838], [2.007, 4.014, -2.838], [-4.014, 8.028, -1.419], [4.014, 8.028, -1.419], [0.0, 4.014, -1.419], [0.0, 8.028, -1.419], [-4.014, 4.014, -1.419], [-4.014, 10.034, 0.0], [0.0, 2.007, 0.0], [0.0, 6.021, 0.0], [-4.014, 2.007, 0.0], [-4.014, 6.021, 0.0], [-2.007, 6.021, 1.419], [-2.007, 10.034, 1.419], [-6.021, 6.021, 1.419], [2.007, 6.021, 1.419], [-2.007, 2.007, 1.419], [-2.007, 8.028, 2.838], [-6.021, 4.014, 2.838], [2.007, 4.014, 2.838], [2.007, 8.028, 2.838], [-2.007, 4.014, 2.838], [0.0, 4.014, 4.257], [0.0, 8.028, 4.257], [-4.014, 4.014, 4.257], [-4.014, 8.028, 4.257], [0.0, 0.0, 4.257], [-0.015, 6.018, 5.676], [-3.932, 2.013, 5.732], [-4.022, 6.016, 5.639], [-4.028, 10.022, 5.65], [-0.004, 2.021, 5.742], [-2.032, 6.186, 7.031], [-2.002, 10.019, 7.016], [1.99, 5.96, 7.056], [-5.978, 5.934, 7.098], [-1.94, 1.993, 7.292], [-5.904, 7.961, 8.465], [-2.414, 4.293, 8.564], [-6.138, 3.902, 8.5], [2.037, 7.892, 8.596], [-2.09, 8.114, 8.536], [-0.036, 8.192, 9.915], [-1.782, 2.256, 9.972], [-4.28, 3.482, 10.051], [0.563, 3.068, 10.085], [-3.967, 11.642, 10.148], [-4.106, 8.257, 10.215], [-1.717, 5.518, 10.559], [-2.671, 9.795, 11.709], [2.706, 6.041, 11.84], [0.044, 9.794, 11.891], [0.166, 1.349, 11.902], [-0.094, 6.802, 11.979], [-5.746, 7.286, 11.992], [-2.977, 6.974, 12.033], [-5.411, 4.199, 12.113], [-0.563, 4.009, 12.078], [1.99, 8.349, 12.116], [-3.652, 11.361, 13.251], [-2.214, 2.784, 13.309], [-1.425, 8.319, 13.352], [1.132, 5.03, 13.391], [-4.506, 5.853, 13.471], [-1.005, 1.03, 14.642], [0.224, 9.49, 14.792], [2.687, 6.262, 14.838], [-0.127, 6.663, 14.859], [-3.349, 4.251, 14.867], [-6.206, 4.644, 14.871], [-2.567, 9.876, 14.871], [-0.552, 3.844, 14.89], [-2.935, 7.072, 14.907], [-5.764, 7.457, 14.926], [1.484, 7.895, 16.243], [-1.737, 5.452, 16.314], [-4.969, 3.06, 16.294], [-4.167, 8.686, 16.322], [0.63, 2.231, 16.29], [2.662, 6.279, 17.759], [-0.547, 3.846, 17.772], [0.265, 9.466, 17.707], [-2.951, 7.064, 17.743], [-6.179, 4.669, 17.762], [-0.952, 1.044, 17.724], [-0.13, 6.661, 17.748], [-3.366, 4.248, 17.755], [-2.551, 9.886, 17.753], [-5.77, 7.479, 17.796], [-2.14, 2.63, 19.207], [-1.33, 8.267, 19.182], [-4.571, 5.867, 19.206], [-3.778, 11.507, 19.215], [1.058, 5.066, 19.234]]}, "structure_relaxed_in_r2scan": {"lattice_angstrom": [[4.014, 8.028, 0.0], [-8.028, 4.014, 0.0], [-2.92, 3.39, 38.546]], "species": ["Pt", "Pt", "Pt", "Pt", "Pt", "Pt", "Pt", "Pt", "Pt", "Pt", "Si", "Si", "Si", "Si", "Si", "Pt", "Pt", "Pt", "Pt", "Pt", "Pt", "Pt", "Pt", "Pt", "Pt", "Al", "Al", "Al", "Al", "Al", "Al", "Al", "As", "As", "As", "As", "As", "Al", "Al", "Al", "Al", "Al", "As", "As", "As", "As", "As", "Al", "Al", "Al", "Al", "Al", "As", "As", "As", "As", "As", "Al", "Al", "Al", "Al", "Al", "As", "As", "As", "As", "As", "Al", "Al", "Al", "Al", "Al", "As", "As", "As", "As", "As", "Al", "Al", "Al", "Al", "Al", "As", "As", "As", "As", "As", "Al", "Al", "Al", "Al", "Al", "As", "As", "As", "As", "As", "Al", "Al", "Al", "Al", "Al", "As", "As", "As", "As", "As", "Al", "Pt", "Al", "Al", "Al", "Al", "Al", "Pt", "Pt", "Pt", "Pt", "Pt", "Pt", "Pt", "Pt", "Pt", "Al", "Si", "Si", "Si", "Si", "Si", "Pt", "Pt", "Pt", "Pt", "Pt", "Pt", "Pt", "Pt", "Pt", "Pt", "Si", "Si", "Si", "Si", "Si", "Pt", "Pt", "Pt", "Pt", "Pt", "Pt", "Pt", "Pt", "Pt", "Pt", "Si", "Si", "Si", "Si", "Si"], "cartesian_positions_angstrom": [[-0.03, 3.684, -17.946], [0.352, 6.491, -17.934], [-0.422, 0.868, -17.923], [-4.845, 10.095, -17.888], [0.76, 9.301, -17.849], [-2.464, 6.917, -17.814], [-5.247, 7.3, -17.838], [-2.851, 4.081, -17.821], [-5.638, 4.465, -17.807], [-2.058, 9.699, -17.771], [1.991, 7.659, -16.429], [-1.267, 5.351, -16.396], [-6.818, 6.073, -16.39], [-4.474, 2.842, -16.305], [-3.681, 8.527, -16.296], [-0.02, 3.723, -15.134], [-0.441, 0.837, -15.087], [0.362, 6.57, -15.061], [0.815, 9.319, -14.896], [-2.794, 4.076, -14.898], [-5.302, 7.355, -14.838], [-2.392, 6.972, -14.813], [-4.872, 10.108, -14.819], [-5.736, 4.432, -14.801], [-2.054, 9.678, -14.692], [-4.043, 5.651, -13.493], [-1.324, 2.512, -13.474], [1.231, 4.935, -13.418], [-4.384, 2.892, -13.271], [-0.473, 7.95, -13.115], [-3.584, 11.791, -13.066], [-3.734, 8.354, -12.976], [0.106, 6.039, -11.481], [-0.086, 1.808, -11.472], [-3.948, 10.113, -11.307], [-3.977, 6.308, -11.25], [-0.075, 9.758, -11.237], [-6.097, 6.117, -10.029], [-1.905, 5.955, -10.002], [2.005, 6.112, -9.946], [-1.981, 1.878, -9.943], [-2.022, 10.012, -9.819], [-2.006, 3.956, -8.583], [1.977, 4.062, -8.553], [-6.027, 4.09, -8.557], [-1.987, 7.949, -8.496], [2.006, 8.012, -8.425], [-4.011, 4.03, -7.138], [-4.028, 8.0, -7.122], [-0.016, 4.014, -7.121], [-7.998, 4.021, -7.078], [-0.015, 8.021, -7.049], [-0.004, 10.058, -5.683], [-4.016, 6.013, -5.68], [-4.006, 10.017, -5.689], [0.003, 2.019, -5.674], [-0.007, 6.0, -5.664], [2.007, 6.021, -4.257], [-2.007, 2.007, -4.257], [-2.007, 6.021, -4.257], [-2.007, 10.034, -4.257], [-6.021, 6.021, -4.257], [2.007, 8.028, -2.838], [-2.007, 4.014, -2.838], [-2.007, 8.028, -2.838], [-6.021, 4.014, -2.838], [2.007, 4.014, -2.838], [-4.014, 8.028, -1.419], [4.014, 8.028, -1.419], [0.0, 4.014, -1.419], [0.0, 8.028, -1.419], [-4.014, 4.014, -1.419], [-4.014, 10.034, 0.0], [0.0, 2.007, 0.0], [0.0, 6.021, 0.0], [-4.014, 2.007, 0.0], [-4.014, 6.021, 0.0], [-2.007, 6.021, 1.419], [-2.007, 10.034, 1.419], [-6.021, 6.021, 1.419], [2.007, 6.021, 1.419], [-2.007, 2.007, 1.419], [-2.007, 8.028, 2.838], [-6.021, 4.014, 2.838], [2.007, 4.014, 2.838], [2.007, 8.028, 2.838], [-2.007, 4.014, 2.838], [0.0, 4.014, 4.257], [0.0, 8.028, 4.257], [-4.014, 4.014, 4.257], [-4.014, 8.028, 4.257], [0.0, 0.0, 4.257], [-0.03, 6.019, 5.682], [-3.924, 2.013, 5.735], [-4.009, 6.012, 5.631], [-4.033, 10.028, 5.637], [-0.012, 2.021, 5.728], [-2.046, 6.144, 7.064], [-2.008, 10.017, 7.008], [1.988, 5.978, 7.04], [-5.978, 5.955, 7.069], [-1.931, 1.978, 7.301], [-5.871, 7.988, 8.424], [-2.443, 4.276, 8.654], [-6.175, 3.92, 8.456], [2.003, 7.885, 8.626], [-2.1, 8.104, 8.525], [-0.071, 8.142, 9.933], [-1.663, 2.212, 9.919], [-4.367, 3.47, 10.048], [0.642, 3.076, 10.063], [-3.975, 11.634, 10.131], [-4.1, 8.263, 10.187], [-1.758, 5.508, 10.64], [-2.676, 9.852, 11.646], [2.693, 6.046, 11.827], [0.049, 9.791, 11.883], [0.192, 1.328, 11.9], [-0.109, 6.779, 12.011], [-5.715, 7.29, 11.985], [-2.98, 7.038, 12.048], [-5.41, 4.227, 12.1], [-0.537, 3.961, 12.045], [1.994, 8.369, 12.094], [-3.671, 11.348, 13.238], [-2.228, 2.809, 13.275], [-1.419, 8.351, 13.327], [1.13, 5.016, 13.368], [-4.456, 5.833, 13.47], [-1.0, 1.046, 14.633], [0.218, 9.495, 14.787], [2.687, 6.266, 14.81], [-0.119, 6.667, 14.878], [-3.325, 4.242, 14.902], [-6.19, 4.644, 14.876], [-2.573, 9.887, 14.858], [-0.532, 3.847, 14.874], [-2.916, 7.078, 14.92], [-5.747, 7.451, 14.913], [1.506, 7.906, 16.226], [-1.727, 5.453, 16.322], [-4.973, 3.066, 16.291], [-4.17, 8.694, 16.314], [0.632, 2.231, 16.279], [2.663, 6.275, 17.769], [-0.541, 3.853, 17.783], [0.272, 9.474, 17.7], [-2.952, 7.074, 17.764], [-6.179, 4.668, 17.782], [-0.946, 1.049, 17.728], [-0.127, 6.672, 17.774], [-3.36, 4.26, 17.781], [-2.547, 9.889, 17.762], [-5.772, 7.471, 17.812], [-2.13, 2.626, 19.219], [-1.324, 8.28, 19.19], [-4.577, 5.866, 19.225], [-3.791, 11.511, 19.231], [1.064, 5.068, 19.256]]}}], "notes_on_the_results": {"notes": ["the chemical potentials given are in the middle of the range that the two crystals allow; the search could add or remove atoms at those, as if from a reservoir, and the interface energy includes what that gained; had the two crystals been their only source, with pure elements left over, the same cells would give about 1.3 J/m², or less if those elements reacted in turn", "in 1 of its 4 cells the two crystals have mixed, so the interface isn't abrupt: the barrier there is that of the mixed layer found, and not of the contact's own crystal and face, and the interface energy includes the heat of that reaction, as far as this thin cell and short search let it go", "the learned potential has this contact's own cell up to 4% from r²SCAN's, so its choice of cells, and the strain energy that the interface energy rests on, are less sure"]}, "run_times": ["structure search with the learned potential PET-MAD, 6 runs (116 to 176 atoms): 522 to 1,033 s each on 16 vCPUs (AMD EPYC).", "r²SCAN relaxation in our DFT code, 4 runs (116 to 159 atoms): 68 to 250 s each on 16 vCPUs (AMD EPYC, Intel Xeon).", "r²SCAN single point in our DFT code (116 atoms): 404 s on 16 vCPUs (AMD EPYC).", "r²SCAN single point in our DFT code, 3 runs (116 to 159 atoms): 84 to 428 s each on 16 vCPUs (AMD EPYC, Intel Xeon)."]}